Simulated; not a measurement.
{"property": "hyperfine couplings of a paramagnetic defect, as ESR and ENDOR would see them", "host": "4H-SiC", "formula": "SiC", "defect": "Mg on a site of Si next to Mg on a site of Si", "symbol": "Mg_Si–Mg_Si", "charge": 0, "spin_S": "2", "lies_on": "the hexagonal site of Si and the quasi-cubic site of Si", "method": "Every coupling is calculated by DFT, and not measured, in the plane-wave PAW program VASP 6.6.1 (a patched build), with the tensors as in Szász, Hornos, Marsman and Gali (Phys. Rev. B 88, 075202). Each is under its method's name: the screened hybrid HSE06; DD-PBE0, an unscreened hybrid with a share of 1/ε∞ = 0.151 of exact exchange (with ε∞ from r²SCAN in our DFT code); the meta-GGA r²SCAN; or the GGA PBEsol. With less exact exchange a trapped carrier tends to spread further. The cell has 160 sites, on r²SCAN's lattice from our DFT code, with the Γ point alone, a cutoff of 405 eV and the PAW files C, Mg_pv and Si_GW. The starting structure and the spin came from an earlier search over sites, shapes and spins, in r²SCAN and HSE06 in our DFT code. HSE06 relaxed it at that spin, aiming at forces under 0.05 eV/Å. Each method was then made self-consistent at that one structure and spin, from HSE06's orbitals. To show the one k-point's error, which is probably smaller in the hybrids, PBEsol was also run on a 2×2×2 Monkhorst–Pack mesh. The contact term includes VASP's perturbative term for the core's polarisation at C, which VASP finds with a GGA's potential in every method. It leaves out the frozen core's polarisation at Mg and Si. The calculation is scalar-relativistic, with no spin–orbit coupling, and so has no g shift and no orbital term. It has no vibrations either. Nuclear spins, moments and abundances are from EasySpin's table, after Stone (IAEA INDC(NDS)-0658 and 0650).", "lab_check": "For nuclei other than transition-metal guests' own, the method passed its check against 73 measured couplings of 45 centres: HSE06's median error in a coupling's size was 7%, with 65 within 30%. DD-PBE0's was 7%, r²SCAN's 10% and PBEsol's 19%. HSE06's median error in 16 measured quadrupole couplings' sizes was 8%, and 58 of 71 centres had the point group of their source's model. Signs weren't checked, and many of the measured values were read from abstracts or from others' tables. Another 8 measured centres have no finished calculation.", "known_error": "In tests in HSE06 on a few centres, the largest coupling of the atom with the most spin changed by up to 7% in a cell twice as large (5 centres, in SiC, AlN, Si₃N₄ and HfO₂), by up to 3% with a higher cutoff and finer grids (9 centres), and by under 1% when relaxed further (10). In the first two of those tests, weaker couplings changed by up to 11% and 6%. All of those were at the Γ point. For five more centres in smaller cells of InGaZnO₄, In₂O₃ and ZnO, three of them at a mean-value point, the higher cutoff and finer grids changed none by over 4%. In narrower gaps the spin reaches further, and the errors are larger: for Se⁺ in Si, in PBEsol, 512 sites on a mesh changed the nearest Si's coupling by about 20%, and a weaker one by over a factor of two. Each PAW file was tested on a few small radicals or free ions, against all-electron X2C in PySCF in the same functional, with the coupling's operator by our own code. Each isotope below has VASP's error in a for the worst test with s-like spin, and for the worst with pure p or d spin, whose a comes from polarisation alone, where there was such a test. Those errors are percentages of the all-electron HSE06 value, and a positive one lies on the side away from zero. With p or d spin, much of r²SCAN's and PBEsol's difference from HSE06 in a is this error in the core's treatment, so b and the atoms' spins compare the functionals more fairly. The field gradients weren't tested in that way. Quadrupole couplings of B, Zn, Ga, Ge and In may be somewhat off. Searching 61 defects again, with three times the random moves, found a lower state at 7 of their 183 stable charges (4%).", "definitions": "Couplings are for H = S·A·I, with the state's whole spin S, and include the sign of the isotope's magnetic moment. The isotropic part a is the contact term. The axial part b is half of the dipolar principal value of largest size, so an axial tensor has a + 2b along its axis and a − b across it. At g = 2, 28.0 MHz splits a line by 1 mT. Vzz is the electric field gradient's principal value of largest size, and η is |Vxx − Vyy|/|Vzz|. In the methods other than HSE06, b and Vzz are from the principal values whose axes lie nearest to HSE06's. An atom's spin is the net spin, in electrons, of all the space that is nearer to it than to any other atom, so a vacancy's is shared among its neighbours. The parts by angular momentum are those within its PAW sphere, which misses much of a diffuse orbital and can take in some of a neighbour's. Places are in Å from the defect's middle. They and the axes are in the Cartesian frame of the primitive cell below. A small v is a vacancy.", "notes": ["The search's lowest state has opposed spins, whose couplings one determinant can't give, so the state with those spins parallel is given by our choice.", "Another state, with Sz = 1, was relaxed too, and in HSE06 lies 0.02 eV below this one, which is too close to tell which is the ground state. That one has opposed spins, and so is a mixture of spin states, whose own energies usually lie further apart."], "structure_in_HSE06": {"in_words": "One Mg lies on a 4-fold site of Si, with 4 C at 2.05 to 2.15 Å. One Mg lies on a 4-fold site of Si, with 4 C at 2.06 to 2.13 Å. Those two atoms are 3.10 Å apart.", "atoms_as_element_x_y_z_spin": ["Mg -0.76 0.45 -1.27 0.08", "Mg 0.76 -0.45 1.27 0.14", "C 0.93 1.41 -1.90 0.03", "C -0.99 0.53 0.81 0.67", "C -2.51 1.40 -1.88 0.20", "C 0.74 -0.46 3.38 0.28", "C 2.52 0.56 0.60 0.51", "C 0.74 -2.47 0.61 0.49", "C -0.80 -1.61 -1.92 0.51"]}, "spin_on_all_atoms_by_element": {"HSE06": {"C": 3.67, "Mg": 0.21, "Si": 0.11}, "DD-PBE0": {"C": 3.64, "Mg": 0.21, "Si": 0.16}, "r²SCAN": {"C": 3.7, "Mg": 0.2, "Si": 0.1}, "PBEsol": {"C": 3.54, "Mg": 0.19, "Si": 0.27}, "PBEsol on the mesh": {"C": 3.52, "Mg": 0.2, "Si": 0.28}}, "isotopes": {"²⁵Mg": {"I": "5/2", "γ/2π_MHz/T": -2.608, "Q_barn": 0.199, "natural_abundance_percent": 10.0, "tests_on_radicals": {"with s-like spin": {"all_electron_a_in_HSE06_MHz": -177, "VASP's_error_percent": {"HSE06": 0, "r²SCAN": -6, "PBEsol": 0}}, "VASP's_error_in_b_in_HSE06_percent": 1}}, "¹³C": {"I": "1/2", "γ/2π_MHz/T": 10.708, "natural_abundance_percent": 1.07, "tests_on_radicals": {"with s-like spin": {"all_electron_a_in_HSE06_MHz": 288, "VASP's_error_percent": {"HSE06": 1, "r²SCAN": 9, "PBEsol": 5}}, "with pure p spin": {"all_electron_a_in_HSE06_MHz": 83.2, "VASP's_error_percent": {"HSE06": 5, "r²SCAN": 40, "PBEsol": 19}}, "VASP's_error_in_b_in_HSE06_percent": 3}}, "²⁹Si": {"I": "1/2", "γ/2π_MHz/T": -8.465, "natural_abundance_percent": 4.6832, "tests_on_radicals": {"with s-like spin": {"all_electron_a_in_HSE06_MHz": -416, "VASP's_error_percent": {"HSE06": 1, "r²SCAN": -5, "PBEsol": 2}}, "with pure p spin": {"all_electron_a_in_HSE06_MHz": -145, "VASP's_error_percent": {"HSE06": 3, "r²SCAN": -15, "PBEsol": 8}}, "VASP's_error_in_b_in_HSE06_percent": -1}}}, "about_the_shells": "No symmetry was imposed on the runs. The approximate point group has those of the crystal's operations that keep the nearby atoms within 0.07 Å (0.2 Å in a flexible network, if its bonds match), and the main spins and their couplings within 15%, in HSE06 or on a mesh if one was run. Spins and tensors are averaged over it, since the supercell and its k-point often have less symmetry than the defect. Where they split like nuclei by more than that, the group found is too low. A shell is the nuclei of one element that lie about as far from the defect's middle and whose principal values match within about 5% of the largest, by symmetry or by chance. Its values are their mean, and its place, neighbours and axis are those of one of them. Only the defect's own atoms, those with the most spin and the most strongly coupled are given, and none that lies nearly as close to the defect's image in the next cell. The values are for one frozen structure, whose spin can be gathered on fewer atoms than ESR finds. A real centre that hops or tunnels between like distortions shows their average, and one on another of the host's sites may differ.", "approximate_point_group": "C1", "shells": [{"nucleus": "²⁵Mg", "count": 1, "role": "the defect's own", "place_Å": "0.76 -0.45 1.27", "from_the_nearest_atom_with_the_most_spin_Å": 2.06, "neighbours": "4 C at 2.06 to 2.13 Å", "spin_on_each_atom": {"HSE06": 0.137, "DD-PBE0": 0.129, "r²SCAN": 0.124, "PBEsol": 0.112, "PBEsol on the mesh": 0.119}, "spin_in_its_sphere_in_HSE06": {"s": -0.008, "p": 0.049, "d": 0.02}, "isotropic_a_MHz": {"HSE06": 5.36, "DD-PBE0": 4.38, "r²SCAN": 3.13, "PBEsol": 1.77, "PBEsol on the mesh": 1.56}, "axial_b_MHz": {"HSE06": 0.65, "DD-PBE0": 0.59, "r²SCAN": 0.59, "PBEsol": 0.47, "PBEsol on the mesh": 0.44}, "principal_values_in_HSE06_MHz": [6.66, 4.94, 4.48], "axis_of_b_in_HSE06": "0.31 -0.18 0.94", "quadrupole_coupling_eQVzz/h_MHz": {"HSE06": -7.38, "DD-PBE0": -6.13, "r²SCAN": -5.77, "PBEsol": -3.48, "PBEsol on the mesh": -3.83}, "η_in_HSE06": 0.5}, {"nucleus": "²⁵Mg", "count": 1, "role": "the defect's own", "place_Å": "-0.76 0.45 -1.27", "from_the_nearest_atom_with_the_most_spin_Å": 2.09, "neighbours": "4 C at 2.05 to 2.15 Å", "spin_on_each_atom": {"HSE06": 0.076, "DD-PBE0": 0.077, "r²SCAN": 0.077, "PBEsol": 0.079, "PBEsol on the mesh": 0.085}, "spin_in_its_sphere_in_HSE06": {"s": -0.005, "p": 0.026, "d": 0.012}, "isotropic_a_MHz": {"HSE06": 3.1, "DD-PBE0": 2.77, "r²SCAN": 2.11, "PBEsol": 1.42, "PBEsol on the mesh": 1.31}, "axial_b_MHz": {"HSE06": -0.69, "DD-PBE0": -0.63, "r²SCAN": -0.62, "PBEsol": -0.46, "PBEsol on the mesh": -0.39}, "principal_values_in_HSE06_MHz": [4.47, 3.11, 1.72], "quadrupole_coupling_eQVzz/h_MHz": {"HSE06": -13.7, "DD-PBE0": -12.7, "r²SCAN": -12.5, "PBEsol": -10.1, "PBEsol on the mesh": -8.88}, "η_in_HSE06": 0.74}, {"nucleus": "¹³C", "count": 1, "role": "the one with the most spin in HSE06", "place_Å": "-0.99 0.53 0.81", "neighbours": "2 Si at 1.81 to 1.82 Å and 2 Mg at 2.06 to 2.09 Å", "spin_on_each_atom": {"HSE06": 0.668, "DD-PBE0": 0.647, "r²SCAN": 0.664, "PBEsol": 0.578, "PBEsol on the mesh": 0.577}, "spin_in_its_sphere_in_HSE06": {"s": 0.019, "p": 0.361}, "isotropic_a_MHz": {"HSE06": 12.2, "DD-PBE0": 10.4, "r²SCAN": 24.1, "PBEsol": 9.1, "PBEsol on the mesh": 10.1}, "core's_part_of_a_in_HSE06_MHz": -18.5, "axial_b_MHz": {"HSE06": 12.3, "DD-PBE0": 11.5, "r²SCAN": 12.2, "PBEsol": 8.77, "PBEsol on the mesh": 8.86}, "principal_values_in_HSE06_MHz": [36.9, -3.28, 3.13], "axis_of_b_in_HSE06": "0.57 -0.33 0.75"}, {"nucleus": "¹³C", "count": 3, "place_Å": "-0.80 -1.61 -1.92", "from_the_nearest_atom_with_the_most_spin_Å": 3.47, "neighbours": "3 Si at 1.84 to 1.86 Å and 1 Mg at 2.15 Å", "spin_on_each_atom": {"HSE06": 0.503, "DD-PBE0": 0.46, "r²SCAN": 0.457, "PBEsol": 0.364, "PBEsol on the mesh": 0.373}, "spin_in_its_sphere_in_HSE06": {"s": 0.015, "p": 0.273}, "isotropic_a_MHz": {"HSE06": 10.6, "DD-PBE0": 8.66, "r²SCAN": 17.1, "PBEsol": 6.24, "PBEsol on the mesh": 6.35}, "core's_part_of_a_in_HSE06_MHz": -14.0, "axial_b_MHz": {"HSE06": 11.9, "DD-PBE0": 10.9, "r²SCAN": 11.0, "PBEsol": 8.25, "PBEsol on the mesh": 8.51}, "principal_values_in_HSE06_MHz": [34.4, -1.4, -1.1], "axis_of_b_in_HSE06": "-0.03 0.95 0.30"}, {"nucleus": "¹³C", "count": 1, "place_Å": "0.74 -0.46 3.38", "from_the_nearest_atom_with_the_most_spin_Å": 3.25, "neighbours": "3 Si at 1.84 to 1.85 Å and 1 Mg at 2.11 Å", "spin_on_each_atom": {"HSE06": 0.279, "DD-PBE0": 0.262, "r²SCAN": 0.25, "PBEsol": 0.223, "PBEsol on the mesh": 0.235}, "spin_in_its_sphere_in_HSE06": {"s": 0.011, "p": 0.155}, "isotropic_a_MHz": {"HSE06": 9.82, "DD-PBE0": 7.95, "r²SCAN": 11.3, "PBEsol": 5.84, "PBEsol on the mesh": 6.88}, "core's_part_of_a_in_HSE06_MHz": -7.92, "axial_b_MHz": {"HSE06": 6.28, "DD-PBE0": 5.79, "r²SCAN": 5.52, "PBEsol": 4.5, "PBEsol on the mesh": 4.82}, "principal_values_in_HSE06_MHz": [22.4, 3.61, 3.48], "axis_of_b_in_HSE06": "-0.02 0.03 1.00"}, {"nucleus": "¹³C", "count": 1, "place_Å": "-2.51 1.40 -1.88", "from_the_nearest_atom_with_the_most_spin_Å": 3.21, "neighbours": "3 Si at 1.82 to 1.84 Å and 1 Mg at 2.08 Å", "spin_on_each_atom": {"HSE06": 0.198, "DD-PBE0": 0.205, "r²SCAN": 0.195, "PBEsol": 0.203, "PBEsol on the mesh": 0.2}, "spin_in_its_sphere_in_HSE06": {"s": 0.008, "p": 0.112}, "isotropic_a_MHz": {"HSE06": 7.07, "DD-PBE0": 6.23, "r²SCAN": 8.96, "PBEsol": 4.92, "PBEsol on the mesh": 5.28}, "core's_part_of_a_in_HSE06_MHz": -5.74, "axial_b_MHz": {"HSE06": 4.69, "DD-PBE0": 4.78, "r²SCAN": 4.54, "PBEsol": 4.33, "PBEsol on the mesh": 4.37}, "principal_values_in_HSE06_MHz": [16.5, 2.77, 1.99], "axis_of_b_in_HSE06": "0.71 -0.61 0.34"}, {"nucleus": "²⁹Si", "count": 1, "place_Å": "0.78 -2.27 -1.24", "from_the_nearest_atom_with_the_most_spin_Å": 3.89, "neighbours": "4 C at 1.84 to 1.88 Å", "spin_on_each_atom": {"HSE06": 0.007, "DD-PBE0": 0.01, "r²SCAN": 0.003, "PBEsol": 0.015, "PBEsol on the mesh": 0.014}, "spin_in_its_sphere_in_HSE06": {"s": -0.006, "p": -0.009, "d": 0.018}, "isotropic_a_MHz": {"HSE06": 13.5, "DD-PBE0": 11.6, "r²SCAN": 12.0, "PBEsol": 8.04, "PBEsol on the mesh": 7.51}, "axial_b_MHz": {"HSE06": 0.25, "DD-PBE0": 0.21, "r²SCAN": 0.23, "PBEsol": 0.18, "PBEsol on the mesh": 0.14}, "principal_values_in_HSE06_MHz": [14.0, 13.4, 13.1], "axis_of_b_in_HSE06": "0.55 0.80 0.22"}, {"nucleus": "²⁹Si", "count": 1, "place_Å": "-0.82 2.25 1.35", "from_the_nearest_atom_with_the_most_spin_Å": 1.82, "neighbours": "4 C at 1.82 to 1.89 Å", "spin_on_each_atom": {"HSE06": 0.012, "DD-PBE0": 0.015, "r²SCAN": 0.01, "PBEsol": 0.021, "PBEsol on the mesh": 0.022}, "spin_in_its_sphere_in_HSE06": {"s": -0.004, "p": -0.005, "d": 0.015}, "isotropic_a_MHz": {"HSE06": 9.31, "DD-PBE0": 8.45, "r²SCAN": 8.75, "PBEsol": 6.23, "PBEsol on the mesh": 4.48}, "axial_b_MHz": {"HSE06": -0.52, "DD-PBE0": -0.57, "r²SCAN": -0.5, "PBEsol": -0.62, "PBEsol on the mesh": -0.55}, "principal_values_in_HSE06_MHz": [9.95, 9.71, 8.27], "axis_of_b_in_HSE06": "-0.27 0.95 0.17"}], "zero_field_splitting": {"about": "It's for H = D(Sz² − S(S+1)/3) + E(Sx² − Sy²), and has only the electrons' magnetic dipole interaction, in one spin-polarised determinant. That leaves out spin–orbit coupling, which matters beside heavier atoms, or where two spins share one atom or a diatomic. It isn't corrected for spin contamination, which can change it by tens of per cent. A D or an E under about 150 MHz can be wholly the supercell's, and where E is near D/3, D's sign means little. Unless symmetry makes it zero, a small E beside a large D is rough, and is given only as a bound. It missed its check against 8 measured centres in diamond, SiC and h-BN: HSE06's median error in D's size was 42%, with 6 too large, and PBEsol's was 23%.", "D_MHz": {"HSE06": 483, "DD-PBE0": 483, "r²SCAN": 498, "PBEsol": 413}, "size_of_E_MHz": {"HSE06": 13, "DD-PBE0": 21, "r²SCAN": 21, "PBEsol": 20}, "axis_in_HSE06": "0.71 0.60 -0.36"}, "agreement_between_methods": {"about": "Each is against HSE06. The overlap is 1 − Σ|s − s′|/Σ(|s| + |s′|) over all atoms, and is 1 where their spins are the same. The counts and the mean are over the shells above that have a principal value of 5 MHz or more in HSE06, and the mean is of the changes' sizes, in the principal value whose axis lies nearest to that of HSE06's largest.", "DD-PBE0": {"overlap_of_the_atoms'_spins": 0.96, "shells_with_the_same_sign_of_a": "7 of 7", "same_strongest_shell": true, "mean_change_in_the_largest_principal_value_percent": 11}, "r²SCAN": {"overlap_of_the_atoms'_spins": 0.95, "shells_with_the_same_sign_of_a": "7 of 7", "same_strongest_shell": true, "mean_change_in_the_largest_principal_value_percent": 15}, "PBEsol": {"overlap_of_the_atoms'_spins": 0.85, "shells_with_the_same_sign_of_a": "7 of 7", "same_strongest_shell": true, "mean_change_in_the_largest_principal_value_percent": 35}}, "host_crystal": {"space_group": "P6_3mc", "primitive_cell_Å": ["3.0779 0.0000 0.0000", "-1.5390 2.6655 0.0000", "0.0000 0.0000 10.0772"], "supercell_matrix": [[0, 4, 0], [2, -1, -1], [-5, -2, 0]], "nearest_image_Å": 12.3}, "run_times": ["a rough start in PBEsol or PBEsol+U, an HSE06 relaxation, and the couplings in HSE06 and then in the three other methods, and in PBEsol on a mesh, in VASP (160 atoms): 6,321 s on 16 vCPUs (AMD EPYC).", "a rough start in PBEsol or PBEsol+U and an HSE06 relaxation of the other state, in VASP (160 atoms): 1,979 s on 16 vCPUs (AMD EPYC)."]}